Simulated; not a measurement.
{"series": "Exchange of hydroxide, oxide or water for L, with a charge of 0, to give Te(VI) with 2 × L, at a net charge of −1", "what_changes": "the ligand L", "about": "These values are gathered from the members' own records, and the series may have further members that aren't given here. A pair of members is compared in the methods that have both. The methods disagree on it if two put it in opposite orders, each by more than any stated margin, and it's otherwise too close to tell if one is within that margin. Signs are counted likewise. A percentage is null where the mean size is within the margin. Agreement between methods doesn't show that they're right.", "quantities": [{"quantity": "log₁₀ K of exchange, with 12 outer waters", "methods_and_checks": ["Single points in def2-TZVPD and SMD water, with any CCSD(T) in a local approximation (DLPNO) and near its basis limit, on B3LYP-D4's structures and vibrations of the lowest forms that a learned potential proposed, at 25 °C. Any CCSD(T) has ωB97M-V's outer waters. All methods share their arrangements, which scatter by about 6 kJ/mol a solute, so small differences between members may be chance. We found too few measured constants of this sort to check it. As a rough guide, this is the check of our binding constants. Against 553 binding constants that were measured, or follow from measured constants, ωB97M-V's values with 12 outer waters were 2.5 powers of ten off on average (50% of their mean size), with a mean error of +1.8."], "members": [{"member": "acetate, as C₂H₄O₂", "note": "[TeO(C₂H₃O₂)(OH)₄]⁻ + C₂H₄O₂ ⇌ [TeO(C₂H₃O₂)₂(OH)₃]⁻ + H₂O.", "ωB97M-V": -4.4, "PBE0-D3(BJ)": -4.0, "r²SCAN-D4": -5.1, "CCSD(T)": -4.3}, {"member": "fluoride, as HF", "note": "[TeOF(OH)₄]⁻ + HF ⇌ [TeOF₂(OH)₃]⁻ + H₂O.", "ωB97M-V": -0.2, "PBE0-D3(BJ)": -2.0, "r²SCAN-D4": -2.0, "CCSD(T)": -1.0}, {"member": "glycinate, as C₂H₅NO₂", "note": "[TeO(C₂H₄NO₂)(OH)₄]⁻ + C₂H₅NO₂ ⇌ [TeO₂(C₂H₄NO₂)₂(OH)]⁻ + 2 H₂O.", "ωB97M-V": -7.2, "PBE0-D3(BJ)": -5.4, "r²SCAN-D4": -5.9, "CCSD(T)": -5.9}, {"member": "malonate, as C₃H₄O₄", "note": "[Te(C₃H₂O₄)(OH)₅]⁻ + C₃H₄O₄ ⇌ [TeO(C₃H₃O₄)₂(OH)₃]⁻ + H₂O.", "ωB97M-V": -3.7, "PBE0-D3(BJ)": -4.2, "r²SCAN-D4": -3.9}, {"member": "oxalate, as C₂H₂O₄", "note": "[TeO(C₂O₄)(OH)₃]⁻ + C₂H₂O₄ ⇌ [TeO(C₂HO₄)₂(OH)₃]⁻.", "ωB97M-V": -6.0, "PBE0-D3(BJ)": -8.4, "r²SCAN-D4": -7.3}, {"member": "peroxide, as H₂O₂", "note": "[TeO(HO₂)(OH)₄]⁻ + H₂O₂ ⇌ [TeO(HO₂)₂(OH)₃]⁻ + H₂O.", "ωB97M-V": 1.4, "PBE0-D3(BJ)": 1.9, "r²SCAN-D4": 2.6, "CCSD(T)": 2.0}, {"member": "phosphate, as H₃PO₄", "note": "[Te(HPO₄)(OH)₅]⁻ + H₃PO₄ ⇌ [TeO(H₂PO₄)₂(OH)₃]⁻ + H₂O. Its record lists a doubt.", "ωB97M-V": -0.8, "PBE0-D3(BJ)": 0.6, "r²SCAN-D4": -1.2}, {"member": "silicate, as H₄SiO₄", "note": "[TeO(H₃SiO₄)(OH)₄]⁻ + H₄SiO₄ ⇌ [TeO(H₃SiO₄)₂(OH)₃]⁻ + H₂O.", "ωB97M-V": 1.8, "PBE0-D3(BJ)": 2.2, "r²SCAN-D4": 0.7}], "agreement": {"margin": 0.5, "all methods": {"on_each_member's_sign": {"agree": 6, "disagree": 1, "too_close_to_tell": 1}, "on_each_pair's_order": {"agree": 24, "disagree": 2, "too_close_to_tell": 2}}, "PBE0-D3(BJ) against ωB97M-V": {"on_each_member's_sign": {"agree": 6, "disagree": 1, "too_close_to_tell": 1}, "on_each_pair's_order": {"agree": 24, "disagree": 2, "too_close_to_tell": 2}, "mean_difference": -0.025, "mean_absolute_difference_as_percent_of_the_mean_size": 36.1, "mean_absolute_difference_in_changes_between_members_as_percent_of_their_mean_size": 41.9}, "r²SCAN-D4 against ωB97M-V": {"on_each_member's_sign": {"agree": 7, "disagree": 0, "too_close_to_tell": 1}, "on_each_pair's_order": {"agree": 25, "disagree": 2, "too_close_to_tell": 1}, "mean_difference": -0.375, "mean_absolute_difference_as_percent_of_the_mean_size": 31.4, "mean_absolute_difference_in_changes_between_members_as_percent_of_their_mean_size": 32.2}, "CCSD(T) against ωB97M-V": {"on_each_member's_sign": {"agree": 3, "disagree": 0, "too_close_to_tell": 1}, "on_each_pair's_order": {"agree": 6, "disagree": 0}, "mean_difference": 0.3, "mean_absolute_difference_as_percent_of_the_mean_size": 21.2, "mean_absolute_difference_in_changes_between_members_as_percent_of_their_mean_size": 22.7}}}, {"quantity": "log₁₀ K of exchange, with no outer waters", "methods_and_checks": ["Single points in def2-TZVPD and SMD water, with any CCSD(T) in a local approximation (DLPNO) and near its basis limit, on B3LYP-D4's structures and vibrations of the lowest forms that a learned potential proposed, at 25 °C. Each species' form was chosen by ωB97M-V, allowing for outer waters, and so needn't be its lowest without them, or in another method. We found too few measured constants of this sort to check it. As a rough guide, this is the check of our binding constants. Against 553 binding constants that were measured, or follow from measured constants, ωB97M-V's values with no outer waters were 9.3 powers of ten off on average (185% of their mean size), with a mean error of +9.3."], "members": [{"member": "acetate, as C₂H₄O₂", "note": "[TeO(C₂H₃O₂)(OH)₄]⁻ + C₂H₄O₂ ⇌ [TeO(C₂H₃O₂)₂(OH)₃]⁻ + H₂O.", "ωB97M-V": -3.4, "PBE0-D3(BJ)": -3.0, "r²SCAN-D4": -2.6, "LC-ωPBE-D3(BJ)": -3.6, "CCSD(T)": -3.3}, {"member": "fluoride, as HF", "note": "[TeOF(OH)₄]⁻ + HF ⇌ [TeOF₂(OH)₃]⁻ + H₂O.", "ωB97M-V": 4.9, "PBE0-D3(BJ)": 4.7, "r²SCAN-D4": 5.3, "LC-ωPBE-D3(BJ)": 5.1, "CCSD(T)": 4.1}, {"member": "glycinate, as C₂H₅NO₂", "note": "[TeO(C₂H₄NO₂)(OH)₄]⁻ + C₂H₅NO₂ ⇌ [TeO₂(C₂H₄NO₂)₂(OH)]⁻ + 2 H₂O.", "ωB97M-V": -7.0, "PBE0-D3(BJ)": -5.9, "r²SCAN-D4": -6.8, "LC-ωPBE-D3(BJ)": -7.1, "CCSD(T)": -5.6}, {"member": "malonate, as C₃H₄O₄", "note": "[Te(C₃H₂O₄)(OH)₅]⁻ + C₃H₄O₄ ⇌ [TeO(C₃H₃O₄)₂(OH)₃]⁻ + H₂O.", "ωB97M-V": -5.2, "PBE0-D3(BJ)": -5.1, "r²SCAN-D4": -4.5, "LC-ωPBE-D3(BJ)": -6.0}, {"member": "oxalate, as C₂H₂O₄", "note": "[TeO(C₂O₄)(OH)₃]⁻ + C₂H₂O₄ ⇌ [TeO(C₂HO₄)₂(OH)₃]⁻.", "ωB97M-V": -8.5, "PBE0-D3(BJ)": -7.8, "r²SCAN-D4": -7.1, "LC-ωPBE-D3(BJ)": -9.5}, {"member": "peroxide, as H₂O₂", "note": "[TeO(HO₂)(OH)₄]⁻ + H₂O₂ ⇌ [TeO(HO₂)₂(OH)₃]⁻ + H₂O.", "ωB97M-V": -0.6, "PBE0-D3(BJ)": 0.0, "r²SCAN-D4": 1.1, "LC-ωPBE-D3(BJ)": -0.9, "CCSD(T)": 0.1}, {"member": "phosphate, as H₃PO₄", "note": "[Te(HPO₄)(OH)₅]⁻ + H₃PO₄ ⇌ [TeO(H₂PO₄)₂(OH)₃]⁻ + H₂O. Its record lists a doubt.", "ωB97M-V": 1.3, "PBE0-D3(BJ)": 2.9, "r²SCAN-D4": 2.2, "LC-ωPBE-D3(BJ)": 2.4}, {"member": "silicate, as H₄SiO₄", "note": "[TeO(H₃SiO₄)(OH)₄]⁻ + H₄SiO₄ ⇌ [TeO(H₃SiO₄)₂(OH)₃]⁻ + H₂O.", "ωB97M-V": 0.6, "PBE0-D3(BJ)": 1.0, "r²SCAN-D4": 0.8, "LC-ωPBE-D3(BJ)": 1.3}], "agreement": {"margin": 0.5, "all methods": {"on_each_member's_sign": {"agree": 7, "disagree": 1}, "on_each_pair's_order": {"agree": 26, "disagree": 0, "too_close_to_tell": 2}}, "PBE0-D3(BJ) against ωB97M-V": {"on_each_member's_sign": {"agree": 7, "disagree": 0, "too_close_to_tell": 1}, "on_each_pair's_order": {"agree": 28, "disagree": 0}, "mean_difference": 0.588, "mean_absolute_difference_as_percent_of_the_mean_size": 16.2, "mean_absolute_difference_in_changes_between_members_as_percent_of_their_mean_size": 12.0}, "r²SCAN-D4 against ωB97M-V": {"on_each_member's_sign": {"agree": 7, "disagree": 1}, "on_each_pair's_order": {"agree": 26, "disagree": 0, "too_close_to_tell": 2}, "mean_difference": 0.788, "mean_absolute_difference_as_percent_of_the_mean_size": 20.0, "mean_absolute_difference_in_changes_between_members_as_percent_of_their_mean_size": 11.6}, "LC-ωPBE-D3(BJ) against ωB97M-V": {"on_each_member's_sign": {"agree": 8, "disagree": 0}, "on_each_pair's_order": {"agree": 28, "disagree": 0}, "mean_difference": -0.05, "mean_absolute_difference_as_percent_of_the_mean_size": 14.0, "mean_absolute_difference_in_changes_between_members_as_percent_of_their_mean_size": 15.3}, "CCSD(T) against ωB97M-V": {"on_each_member's_sign": {"agree": 3, "disagree": 0, "too_close_to_tell": 1}, "on_each_pair's_order": {"agree": 6, "disagree": 0}, "mean_difference": 0.35, "mean_absolute_difference_as_percent_of_the_mean_size": 18.9, "mean_absolute_difference_in_changes_between_members_as_percent_of_their_mean_size": 18.7}}}, {"quantity": "the product's shortest bond from the centre to that ligand, in Å", "methods_and_checks": ["B3LYP-D4 in C-PCM water, with no outer waters. Each species' form was chosen by ωB97M-V, allowing for outer waters, and so needn't be its lowest without them, or in another method."], "members": [{"member": "acetate, as C₂H₄O₂", "note": "In [TeO(C₂H₃O₂)₂(OH)₃]⁻.", "B3LYP-D4": 2.117}, {"member": "fluoride, as HF", "note": "In [TeOF₂(OH)₃]⁻.", "B3LYP-D4": 1.991}, {"member": "glycinate, as C₂H₅NO₂", "note": "In [TeO₂(C₂H₄NO₂)₂(OH)]⁻.", "B3LYP-D4": 2.148}, {"member": "malonate, as C₃H₄O₄", "note": "In [TeO(C₃H₃O₄)₂(OH)₃]⁻.", "B3LYP-D4": 2.13}, {"member": "oxalate, as C₂H₂O₄", "note": "In [TeO(C₂HO₄)₂(OH)₃]⁻.", "B3LYP-D4": 2.173}, {"member": "peroxide, as H₂O₂", "note": "In [TeO(HO₂)₂(OH)₃]⁻.", "B3LYP-D4": 2.074}, {"member": "phosphate, as H₃PO₄", "note": "In [TeO(H₂PO₄)₂(OH)₃]⁻.", "B3LYP-D4": 2.044}, {"member": "silicate, as H₄SiO₄", "note": "In [TeO(H₃SiO₄)₂(OH)₃]⁻.", "B3LYP-D4": 1.984}]}]}